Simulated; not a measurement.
{"material": "amorphous SiO₂/largely crystalline HfO₂ with an oxide layer of 75% Mg and 25% W", "family": "dipole layers between amorphous silica and largely crystalline hafnia", "design": {"dopant": "Mg", "codopant": "W", "share": 25}, "added_cations_1e14_per_cm2": {"Mg": 5.44, "W": 1.81}, "method": "Learned potentials made this structure. NEP89 quenched the two films, and PET-MAD relaxed them, and then, with every mass set to 25 u, melted the middle of the stack at 5000 K, held it at 3200 K for 4.5 ps, cooled it to 1400 K in 9 ps and then to 100 K, and relaxed it. r²SCAN at 500 eV (PAW, Γ point, dipole correction) then relaxed it for up to 12 steps, towards 0.12 eV/Å. Atoms tagged 0 stayed where the potentials put them, and those tagged 2 moved as one body. The undoped stacks' and crystalline oxides' values were calculated beforehand in the DFT code, with the same PAW files. A threshold shift is the vacuum step of a blank, which is the same stack with a layer of HfO₂, less this stack's.", "check_against_measurements": "This method missed its check: for six elements, differences between mean shifts were 0.32 V off, where 0.25 was allowed and predicting no change gives 0.44. That supports a large change's direction, and not its size. The other quantities are unchecked. No measured shift was compared for W.", "limits": "There is no silicon channel, gate metal or fixed charge, and the layer was put at the interface by hand. The potentials have no explicit long-range electrostatics. PET-MAD's energies favour large dipoles more than r²SCAN's do, so it probably exaggerates differences between layers. The slab's free faces can set its gap. The melt's height is fixed by an assumed volume for each oxide, which the added thickness mostly repeats.", "note": "This is one small glass. Its step scatters from glass to glass by 0.6 to 1.2 V, depending on the layer, so only the mean of many is a prediction. A state's shares are as the DFT code divides it among the atoms, and another division would give other shares.", "zero_of_the_shifts": "The blank only adds HfO₂ to HfO₂, which should shift nothing, yet its vacuum step lies 0.26 ± 0.05 V from that of the stack with no layer, for an unknown cause. So the zero of these shifts is unsure by about that much, and those from the blank were mostly more negative than the measured ones. This layer's mean shift is negative from the blank and positive from the stack with no layer, so the calculation doesn't show which way it moves a threshold.", "threshold_shift_of_all_cells_V": {"mean": -0.252, "standard_error": 0.067, "cells": 127, "mean_from_the_stack_with_no_layer": 0.016}, "r2SCAN": {"vacuum_step_hafnia_less_silica_eV": -1.351, "slab_gap_eV": 3.265, "highest_filled_state_shares": {"Si": 0.05, "O": 0.94, "Hf": 0.0, "Mg": 0.01, "W": 0.0}, "lowest_empty_state_shares": {"Si": 0.01, "O": 0.4, "Hf": 0.06, "Mg": 0.01, "W": 0.53}, "threshold_shift_V": -0.432, "largest_force_left_eV_per_angstrom": 0.085, "dopants": {"Mg": {"effective_coordination_number": 4.47, "oxygen_bond_angstrom": 2.003, "share_of_its_oxygens_on_Si": 0.48, "share_of_its_oxygens_on_Hf": 0.44}, "W": {"effective_coordination_number": 4.3, "oxygen_bond_angstrom": 1.828, "share_of_its_oxygens_on_Si": 0.1, "share_of_its_oxygens_on_Hf": 0.6}}, "Si_O_Si_bridges": 43, "oxygens_on_one_Si": 10, "O_O_bonds": 0}, "structure_from_the_learned_potentials": {"cell_angstrom": [10.5, 10.5, 29.0], "elements": "Si Si Si O O Si O Si O O O O O Si O Si O Si O O O Si O O Si O O O O O Si Si Si O Si Si O Si O O O O Si O Si O O O O O Si Si O O O Si Si O O O Si O O Si O O O O O O O O O O Hf O Hf Hf Hf O O Hf O O O O O O Hf Hf O Hf Hf O O Hf Hf O O Hf Hf Hf O O O Hf O Hf O Hf Hf O O O O O Hf O O Hf O O O O O O O O O O Hf O O O O O Hf O O Hf O O O Hf Mg O Mg Mg O O O O W Mg O W O O Mg O O Mg O O", "tags": "01111111100001010101110111110010001100111110011111000000000100001001011121112222112112211221212212122121211122121112112211112121121122212122222111111111111111111111", "positions_angstrom": [[6.223, 4.49, 6.703], [6.222, 4.01, 9.816], [8.431, 2.614, 11.001], [4.551, 3.069, 12.403], [10.066, 7.873, 13.901], [1.465, 5.578, 10.966], [0.777, 5.031, 9.616], [6.755, 5.31, 15.323], [0.446, 5.888, 12.186], [4.187, 0.811, 6.052], [7.568, 8.087, 6.154], [6.368, 3.982, 8.231], [7.666, 4.291, 5.955], [4.072, 4.412, 11.579], [9.73, 7.758, 7.635], [6.288, 9.712, 12.458], [4.166, 2.169, 8.247], [4.039, 8.802, 14.533], [9.373, 4.705, 7.89], [3.522, 7.336, 14.608], [2.761, 1.244, 12.502], [1.984, 10.36, 12.785], [4.89, 8.663, 6.508], [8.075, 5.049, 16.171], [9.938, 7.099, 12.527], [6.933, 5.155, 10.768], [8.452, 6.486, 12.332], [7.734, 9.585, 13.115], [3.679, 10.112, 8.346], [10.27, 10.38, 7.363], [6.878, 9.433, 9.218], [9.988, 9.17, 8.377], [6.169, 7.696, 6.963], [6.127, 0.39, 8.528], [7.59, 5.121, 12.263], [4.31, 1.515, 12.078], [9.416, 6.224, 5.606], [9.2, 7.764, 6.101], [9.585, 3.074, 10.003], [2.456, 4.432, 11.452], [6.466, 9.42, 10.81], [10.273, 8.274, 11.292], [1.285, 8.458, 10.51], [8.571, 9.499, 9.054], [10.389, 3.931, 8.902], [4.595, 5.762, 12.136], [8.709, 1.288, 11.822], [6.966, 2.63, 10.303], [2.031, 7.037, 10.492], [8.378, 9.284, 16.249], [9.216, 4.729, 6.259], [3.746, 9.859, 6.726], [6.428, 7.874, 8.587], [5.076, 3.48, 6.098], [2.205, 9.547, 6.186], [0.645, 10.102, 6.03], [0.906, 2.618, 6.36], [0.977, 9.071, 8.997], [0.717, 1.18, 5.558], [4.649, 4.114, 10.086], [3.995, 2.358, 6.626], [5.842, 6.102, 6.665], [2.51, 2.918, 6.234], [4.596, 0.791, 9.009], [4.344, 1.022, 10.543], [0.59, 2.769, 7.98], [10.373, 3.712, 5.684], [2.145, 9.464, 11.428], [10.183, 8.895, 5.335], [4.278, 1.613, 15.31], [5.231, 8.709, 13.277], [4.083, 3.008, 17.589], [9.935, 4.69, 21.843], [4.632, 3.344, 19.922], [8.227, 5.166, 18.176], [1.036, 9.841, 16.179], [1.186, 0.555, 22.136], [6.435, 8.464, 23.233], [2.931, 3.217, 23.235], [6.435, 9.938, 21.844], [2.916, 5.639, 18.139], [10.141, 2.09, 19.464], [6.434, 1.965, 21.65], [1.237, 0.852, 19.943], [8.155, 1.11, 19.767], [4.683, 1.92, 23.608], [1.184, 1.926, 23.608], [4.735, 0.715, 19.856], [6.254, 2.11, 19.562], [9.934, 3.219, 23.236], [2.936, 9.94, 21.85], [9.998, 7.721, 19.618], [6.431, 3.216, 23.235], [6.763, 4.986, 13.677], [1.184, 7.174, 23.609], [9.938, 8.468, 23.237], [4.521, 9.761, 18.096], [2.935, 1.968, 21.65], [4.658, 8.562, 19.759], [4.684, 0.554, 22.135], [4.682, 5.802, 22.129], [8.266, 10.096, 18.124], [6.438, 7.214, 21.646], [1.342, 8.507, 19.795], [8.18, 1.921, 23.607], [10.012, 9.555, 15.074], [3.046, 8.483, 17.852], [3.039, 2.009, 19.39], [8.185, 7.171, 23.602], [1.184, 5.807, 22.133], [6.443, 7.552, 19.58], [1.18, 4.368, 23.662], [0.326, 3.918, 16.77], [1.47, 3.236, 19.224], [6.273, 6.833, 15.234], [4.683, 4.362, 23.656], [0.971, 4.97, 18.338], [6.756, 3.667, 18.42], [9.94, 1.97, 21.652], [2.935, 8.466, 23.235], [9.958, 6.406, 18.042], [4.712, 6.042, 20.019], [9.696, 1.521, 17.552], [1.435, 1.976, 15.25], [8.183, 4.363, 23.658], [8.121, 6.172, 19.998], [9.937, 9.94, 21.849], [10.022, 9.392, 18.4], [6.438, 9.001, 17.947], [6.434, 4.687, 21.843], [2.942, 7.319, 19.512], [4.762, 9.452, 15.863], [4.686, 7.169, 23.602], [2.933, 7.217, 21.648], [9.945, 7.22, 21.649], [9.541, 3.944, 19.102], [8.183, 5.802, 22.131], [1.14, 6.04, 20.054], [2.931, 4.69, 21.847], [8.184, 0.552, 22.136], [4.686, 9.61, 23.66], [8.183, 9.612, 23.661], [1.187, 9.616, 23.665], [4.828, 4.788, 18.382], [6.602, 8.538, 15.982], [8.375, 3.689, 12.257], [5.033, 6.629, 13.67], [9.317, 10.002, 12.058], [9.321, 0.954, 15.008], [2.867, 9.863, 14.089], [6.86, 2.338, 15.148], [6.085, 1.16, 17.588], [5.476, 2.421, 16.255], [1.418, 9.753, 18.179], [5.545, 0.66, 12.721], [10.339, 2.423, 15.804], [9.599, 3.378, 14.544], [8.124, 8.736, 19.739], [8.28, 2.096, 13.733], [2.96, 0.628, 17.845], [6.36, 6.216, 18.054], [2.607, 0.539, 15.804], [0.434, 10.362, 13.188], [5.506, 4.402, 16.037]]}, "structure_after_r2SCAN": {"cell_angstrom": [10.5, 10.5, 29.0], "elements": "Si Si Si O O Si O Si O O O O O Si O Si O Si O O O Si O O Si O O O O O Si Si Si O Si Si O Si O O O O Si O Si O O O O O Si Si O O O Si Si O O O Si O O Si O O O O O O O O O O Hf O Hf Hf Hf O O Hf O O O O O O Hf Hf O Hf Hf O O Hf Hf O O Hf Hf Hf O O O Hf O Hf O Hf Hf O O O O O Hf O O Hf O O O O O O O O O O Hf O O O O O Hf O O Hf O O O Hf Mg O Mg Mg O O O O W Mg O W O O Mg O O Mg O O", "tags": "01111111100001010101110111110010001100111110011111000000000100001001011121112222112112211221212212122121211122121112112211112121121122212122222111111111111111111111", "positions_angstrom": [[6.223, 4.49, 6.703], [6.254, 4.025, 9.816], [8.453, 2.616, 10.995], [4.633, 3.082, 12.395], [10.196, 7.885, 13.906], [1.527, 5.569, 10.947], [0.766, 5.024, 9.635], [7.013, 5.439, 15.254], [0.573, 5.914, 12.207], [4.187, 0.811, 6.052], [7.568, 8.087, 6.154], [6.368, 3.982, 8.231], [7.666, 4.291, 5.955], [4.107, 4.415, 11.586], [9.73, 7.758, 7.635], [6.369, 9.71, 12.428], [4.166, 2.169, 8.247], [4.218, 8.799, 14.506], [9.373, 4.705, 7.89], [3.723, 7.341, 14.708], [2.856, 1.25, 12.494], [2.136, 10.333, 12.721], [4.89, 8.663, 6.508], [8.372, 5.139, 16.02], [10.057, 7.119, 12.53], [6.997, 5.181, 10.731], [8.581, 6.51, 12.264], [7.811, 9.584, 13.096], [3.679, 10.112, 8.346], [10.27, 10.38, 7.363], [6.884, 9.436, 9.202], [9.988, 9.17, 8.377], [6.169, 7.696, 6.963], [6.127, 0.39, 8.528], [7.69, 5.167, 12.204], [4.404, 1.527, 12.074], [9.416, 6.224, 5.606], [9.2, 7.764, 6.101], [9.582, 3.054, 9.972], [2.494, 4.393, 11.415], [6.507, 9.421, 10.792], [10.376, 8.284, 11.298], [1.361, 8.449, 10.479], [8.571, 9.499, 9.054], [10.389, 3.931, 8.902], [4.581, 5.771, 12.171], [8.789, 1.305, 11.822], [6.977, 2.642, 10.328], [2.087, 7.017, 10.426], [8.681, 9.385, 16.173], [9.216, 4.729, 6.259], [3.746, 9.859, 6.726], [6.428, 7.874, 8.587], [5.076, 3.48, 6.098], [2.205, 9.547, 6.186], [0.645, 10.102, 6.03], [0.906, 2.618, 6.36], [0.977, 9.071, 8.997], [0.717, 1.18, 5.558], [4.689, 4.148, 10.091], [3.995, 2.358, 6.626], [5.842, 6.102, 6.665], [2.51, 2.918, 6.234], [4.596, 0.791, 9.009], [4.398, 1.042, 10.54], [0.59, 2.769, 7.98], [10.373, 3.712, 5.684], [2.273, 9.448, 11.358], [10.183, 8.895, 5.335], [4.548, 1.726, 15.182], [5.333, 8.674, 13.21], [4.385, 3.125, 17.472], [10.284, 4.808, 21.703], [4.977, 3.46, 19.785], [8.578, 5.267, 18.031], [1.346, 9.935, 16.114], [1.535, 0.672, 21.996], [6.784, 8.581, 23.093], [3.28, 3.334, 23.096], [6.784, 10.055, 21.704], [3.266, 5.752, 18.001], [10.481, 2.22, 19.336], [6.783, 2.082, 21.511], [1.579, 0.964, 19.804], [8.488, 1.219, 19.647], [5.032, 2.038, 23.468], [1.533, 2.043, 23.468], [5.07, 0.833, 19.731], [6.59, 2.228, 19.433], [10.283, 3.336, 23.096], [3.285, 10.058, 21.71], [10.331, 7.802, 19.478], [6.78, 3.333, 23.095], [6.86, 5.088, 13.614], [1.534, 7.291, 23.469], [10.286, 8.585, 23.097], [4.846, 9.881, 17.997], [3.284, 2.085, 21.51], [4.988, 8.676, 19.648], [5.033, 0.671, 21.995], [5.031, 5.919, 21.989], [8.603, 10.192, 18.042], [6.786, 7.331, 21.506], [1.67, 8.604, 19.696], [8.529, 2.038, 23.467], [10.321, 9.61, 15.034], [3.362, 8.612, 17.75], [3.371, 2.131, 19.259], [8.534, 7.288, 23.462], [1.533, 5.924, 21.993], [6.772, 7.664, 19.439], [1.529, 4.485, 23.522], [0.61, 3.992, 16.655], [1.805, 3.352, 19.072], [6.532, 6.957, 15.165], [5.032, 4.479, 23.517], [1.331, 5.084, 18.168], [7.108, 3.772, 18.296], [10.289, 2.087, 21.512], [3.284, 8.583, 23.095], [10.305, 6.506, 17.877], [5.066, 6.162, 19.879], [10.009, 1.611, 17.448], [1.746, 2.046, 15.136], [8.532, 4.48, 23.518], [8.478, 6.282, 19.849], [10.286, 10.057, 21.709], [10.354, 9.474, 18.283], [6.75, 9.119, 17.821], [6.782, 4.805, 21.703], [3.273, 7.432, 19.377], [4.994, 9.56, 15.747], [5.035, 7.286, 23.462], [3.282, 7.334, 21.509], [10.294, 7.337, 21.51], [9.876, 4.06, 18.987], [8.532, 5.92, 21.991], [1.473, 6.133, 19.9], [3.28, 4.807, 21.707], [8.533, 0.669, 21.996], [5.036, 9.728, 23.52], [8.532, 9.729, 23.521], [1.536, 9.733, 23.526], [5.17, 4.91, 18.251], [6.895, 8.712, 15.804], [8.443, 3.718, 12.23], [5.159, 6.587, 13.697], [9.397, 10.015, 12.058], [9.61, 1.016, 14.931], [3.032, 9.822, 14.005], [7.133, 2.476, 15.049], [6.358, 1.274, 17.459], [5.738, 2.526, 16.144], [1.744, 9.888, 18.114], [5.629, 0.656, 12.7], [10.65, 2.498, 15.676], [9.935, 3.435, 14.386], [8.453, 8.837, 19.626], [8.549, 2.174, 13.695], [3.284, 0.748, 17.727], [6.716, 6.319, 17.922], [2.921, 0.607, 15.702], [0.583, 10.341, 13.12], [5.777, 4.528, 15.975]]}, "run_times": ["melt and quench of 2 cells with the learned potential PET-MAD, 64 runs (164 atoms): 1,999 to 5,488 s each on 4 vCPUs (AMD EPYC, Intel Xeon).", "r²SCAN relaxation, 128 runs (164 atoms): 104 to 896 s each on 16 vCPUs (AMD EPYC, Intel Xeon).", "HSE06 single point, 4 runs (164 atoms): 408 to 715 s each on 16 vCPUs (AMD EPYC, Intel Xeon)."]}